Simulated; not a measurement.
{"formula": "BaZnPF", "space_group": "P4/nmm", "property": "doping limits", "method": {"name": "r²SCAN supercells of the charged native defects, at one k-point, corrected for their size, and set against HSE06's band edges", "program": "VASP 6.6.1, with our DFT code for the band edges and the permittivity, and pydefect 0.10.1 for the correction", "known_error": "Where two crystals' limits differed by 0.75 eV or more, the one with the lower value had reached the higher measured carrier density in 26 of 26 p-type pairs, mostly against three oxides, and 36 of 47 n-type ones, and in wide gaps the limits can be too hopeful by 0.7 eV or more."}, "notes": ["The limits are from vacancies of Ba, Zn, P and F; interstitial Ba, Zn, P and F; the antisites F on P, F on Ba, F on Zn, P on Ba, P on Zn, Ba on F, Ba on P, Zn on F, Zn on P and P on F. Net charges are in brackets, with any spin. With its electrons paired, each is taken at its usual charges, or, if it has none, at growing charges of both signs, up to one that is too great for it, and beyond 4 only as far as its ions' full charges lead. Unpaired electrons are tried where one of those states has a level for them. A listed state needn't be the defect's stable one anywhere in the gap, and at a high charge may include carriers that the host traps beside it. The supercell has 64 atoms, and its images lie 11.7 Å apart. There, at one mean-value k-point, away from Γ, VASP relaxed 119 defect structures with PBEsol, and then, with r²SCAN, each defect's best at each charge that it held. A relaxation stops, often at its first step in the second functional, once it is predicted to gain under 4 meV more in the first or 8 meV in the second, and that gain is counted. One that runs out of steps may have up to 50 meV left. The size correction (after Kumagai and Oba) uses a static permittivity of 12.8 to 17.4 by axis.", "A limit is the Fermi level at which the first of these native defects costs nothing, and says nothing of whether a dopant dissolves or is shallow. The growth may be as rich in F as the element is at 0 K, and isn't limited by the hot gas."], "structure": {"origin_choice": 2, "cell": {"a": 4.141, "c": 9.497}, "sites": [["Ba", "2c", 0.25, 0.25, 0.3312], ["Zn", "2a", 0.75, 0.25, 0], ["P", "2c", 0.25, 0.25, 0.8531], ["F", "2b", 0.75, 0.25, 0.5]], "relaxed_in": "r²SCAN", "starting_structure": "a measured one from the Crystallography Open Database"}, "values": {"host_band_gap_eV": 1.23, "p_type_limit_above_valence_band_eV": null, "n_type_limit_below_conduction_band_eV": -0.32, "growth_for_these_limits": "the best for each doping"}, "ground_state": {"method": "r²SCAN", "program": "our DFT code", "energy_above_hull_meV_per_atom": 0, "magnetic_order": "none"}, "notes_on_the_results": {"notes": ["Aligned by the mean electrostatic potential, HSE06's valence-band top lies 0.29 eV below r²SCAN's, and its conduction-band bottom 0.20 eV above r²SCAN's, whose gap is 0.74 eV with the supercell's settings. The chemical potentials are bounded by the crystal's competing phases, calculated in our DFT code with r²SCAN at 0 K. Any lower form of its own formula is ignored.", "p-type limit: not settled, since a calculation gave no energy for interstitial F (+), which might pin first. The structures that did settle put it at −0.26 eV or more, counted from the valence-band top into the gap. Only with the Fermi level at that value would the F vacancy (+) cost nothing. This is with chemical potentials, counted from the elements at 0 K, of −3.15 eV for Ba, −0.19 eV for Zn, −0.40 eV for P and −4.70 eV for F, in equilibrium with solid BaF₂ from the Materials Project, solid ZnP₂ from the Materials Project and solid Zn₃P₂ from the Materials Project.", "In that growth, with the Fermi level at the valence-band top, the formation energies, in the order in which the donors would pin it, are 0.26 eV for the F vacancy (+), 0.91 eV for P on Zn (3+), 0.78 eV for F on P (2+), 1.26 eV for Zn on P (3+), 1.53 eV for the P vacancy (3+), 1.27 eV for the P vacancy (2+, spin 1/2), 1.32 eV for interstitial Zn (2+), 2.10 eV for Zn on F (3+), 1.42 eV for Zn on P (2+, spin 1/2), 1.49 eV for P on Zn (2+, spin 1/2), 2.82 eV for interstitial P (3+), 5.45 eV for Ba on P (5+), 1.10 eV for the P vacancy (+), 5.35 eV for Ba on P (4+, spin 1/2), 4.29 eV for Ba on F (3+), 1.50 eV for P on Zn (+), 4.82 eV for Ba on P (3+), 1.77 eV for Zn on P (+), 2.16 eV for interstitial P (+), 5.07 eV for interstitial Ba (2+), 5.76 eV for Ba on P (2+, spin 1/2), 2.95 eV for Zn on F (+), 3.33 eV for P on Ba (+) and 6.95 eV for Ba on P (+). Where a defect costs more at a greater charge, by these energies it never takes that charge with the Fermi level in the gap. Around the F vacancy (+), its 4 nearest Ba (at first 2.62 Å away) move about 0.15 Å outwards, and its 4 nearest F (at first 2.93 Å away) move about 0.2 Å inwards.", "n-type limit: −0.32 eV, counted from the conduction-band bottom into the gap, and so inside the band. Only with the Fermi level there would the Zn vacancy (2−) cost nothing. This is in the growth that favours n-type doping most, with chemical potentials, counted from the elements at 0 K, of −2.96 eV for Ba, −0.01 eV for Zn, −0.68 eV for P and −4.80 eV for F, in equilibrium with solid BaF₂ from the Materials Project, solid Zn₃P₂ from the Materials Project and solid BaZn₁₃ from the Materials Project.", "In that growth, with the Fermi level at the conduction-band bottom, the formation energies, in the order in which the acceptors would pin it, are 0.63 eV for the Zn vacancy (2−), 1.28 eV for the Ba vacancy (2−), 2.98 eV for F on Ba (3−), 3.26 eV for F on Zn (3−), 3.40 eV for P on Ba (3−), 3.77 eV for Zn on P (3−), 1.36 eV for interstitial F (−), 2.95 eV for Zn on P (2−, spin 1/2), 3.37 eV for P on Ba (2−, spin 1/2), 3.39 eV for F on Zn (2−, spin 1/2), 2.41 eV for interstitial P (−), 2.53 eV for Zn on P (−), 5.47 eV for P on F (2−), 3.23 eV for F on Zn (−), 3.91 eV for F on Ba (−), 4.00 eV for P on Ba (−) and 4.98 eV for P on F (−, spin 1/2). Where a defect costs more at a greater charge, by these energies it never takes that charge with the Fermi level in the gap. Around the Zn vacancy (2−), its 4 nearest P (at first 2.50 Å away) move about 0.1 Å outwards, and its 4 nearest Zn (at first 2.93 Å away) move about 0.15 Å inwards.", "Interstitial P (2+), F on Ba (+), F on Zn (+), P on Ba (3+), P on Ba (2+), Zn on P (5+) and Zn on P (4+) are left out, since each doesn't hold that charge here, and takes electrons from the valence band or from distant atoms. Ba on F (+), the F vacancy (−), the P vacancy (3−), the P vacancy (−), the P vacancy (2−), interstitial P (3−), interstitial P (2−), P on Ba (5−), P on Ba (4−), Ba on F (−), Ba on P (−) and Zn on F (−) are left out, since each doesn't hold that charge here, and gives electrons to the conduction band or to distant atoms. Whether a defect holds a charge was tested only in PBEsol or r²SCAN, so a state that is left out might be held with the Fermi level between r²SCAN's band edge and HSE06's. The n-type limit lies beyond r²SCAN's own band edge, so such a state could pin the Fermi level sooner. A hole or an electron in a wide orbital that is made of a band's own states is taken to move with that band's edge from r²SCAN to HSE06. The formation energies above include that change, which is 0.58 eV for the P vacancy (3+), 0.29 eV for the P vacancy (2+, spin 1/2), 0.29 eV for P on Zn (2+, spin 1/2), 0.40 eV for Ba on P (+), 0.20 eV for Ba on P (2+, spin 1/2) and 0.29 eV for Ba on P (4+, spin 1/2).", "The remaining notes are on the crystal's structure and ground state.", "At its size, the gap in r²SCAN is typically 20 to 40% too narrow, by our tests, and can be under half the real one."]}, "run_times": {"this_property": ["Our DFT code, r²SCAN single point (8 atoms, 64 k-points): 8 s on 4 vCPUs (AMD EPYC).", "Our DFT code, HSE06 single point (8 atoms, 147 k-points): 25 s on 16 vCPUs (Intel Xeon).", "Our DFT code, r²SCAN single point with band energies (8 atoms, 147 k-points, bands at 4 k-points): 6 s on 4 vCPUs (Intel Xeon).", "Our DFT code, r²SCAN DFPT Γ-point phonons, permittivity and Born charges with their ground state (8 atoms, 256 k-points, further k-points of its own for the field's response): 48 s on 16 vCPUs (AMD EPYC).", "pydefect, finite-size charge corrections, 159 runs: 2 to 4 s each on 4 vCPUs, summing to 6.6 min.", "Its runs, timed or not, include those on the perfect crystal, and any on an element, but not those behind its hull of competing phases."]}}